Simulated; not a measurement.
{"formula": "IrAsS", "space_group": "Pca2_1", "property": "Bader charges", "method": {"name": "r²SCAN, with Bader's analysis of the density", "program": "our DFT code", "known_error": "In our tests on over 100 crystals, our DFT code's and VASP's mean charges of an element differed by 0.01 e in the median, and by about 0.3 e at most, in perchlorates, where our DFT code's match a calculation with all the electrons."}, "notes": ["A Bader charge is not an oxidation state: in a salt it's usually smaller, and in an alloy it also counts how the atoms share the space.", "Our own script averages the atoms' charges, and gives any maximum of the density on a bond between two like atoms of a non-metal or metalloid to those atoms.", "The values leave out spin–orbit coupling.", "The remaining notes are on the crystal's structure and ground state.", "The gap in r²SCAN is typically 20 to 30% too narrow, by our tests."], "structure": {"cell": {"a": 5.811, "b": 5.815, "c": 5.807}, "sites": [["Ir", "4a", 0.0015, 0.2459, 0], ["As", "4a", 0.1167, 0.6336, 0.1162], ["S", "4a", 0.1129, 0.1355, 0.3871]], "relaxed_in": "r²SCAN", "starting_structure": "a calculated one from the Open Quantum Materials Database"}, "values": {"mean_charges_e": {"Ir": 0.12, "As": 0.38, "S": -0.49}, "mean_basin_volumes_Å3": {"Ir": 17.1, "As": 15.5, "S": 16.5}}, "ground_state": {"method": "r²SCAN", "program": "our DFT code", "energy_above_hull_meV_per_atom": 0, "magnetic_order": "none"}, "run_times": {"this_property": ["Our DFT code, r²SCAN single point with Bader charges (12 atoms, 200 k-points): 40 s on 4 vCPUs (AMD EPYC)."]}}